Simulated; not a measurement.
{"formula": "MgGa8Al2", "space_group": "P-1", "property": "relaxed structure and formation energy", "method": {"name": "r²SCAN", "program": "dft", "known_error": "On alloys and other crystals with few anions or none in our tests, it missed measured formation enthalpies by 0.05 eV per atom and volumes by 1.5% on average. Its competing phases and elements may have used any of our builds. Put on one zero, their energies agreed within 0.13 meV per atom in nine of ten, but about one magnetic run in fifty ended in another state."}, "notes": ["The hull is built from a list of measured and predicted phases of these elements, in the same method. Most of those were relaxed by a learned potential and then loosely by DFT, which in a few left the potential's cell as it was.", "The states at the Fermi level are averaged over about 0.1 eV.", "A label such as Ga1 counts that element's sites, in the structure's order.", "The crystal's structure is within 0.1 Å of space group C2/m.", "The formation energy is relative to hcp Mg, α-Ga and fcc Al."], "structure": {"cell": {"a": 3.843, "b": 6.864, "c": 7.838, "alpha": 74.5, "beta": 76.21, "gamma": 90.05}, "sites": [["Mg", "1a", 0, 0, 0], ["Ga", "2i", 0.0981, 0.4231, 0.807], ["Ga", "2i", 0.1794, 0.8945, 0.6392], ["Ga", "2i", 0.3498, 0.8228, 0.2993], ["Ga", "2i", 0.45, 0.2963, 0.0997], ["Al", "2i", 0.2785, 0.3765, 0.443]], "relaxed_in": "r²SCAN", "before_relaxation": {"source": "a calculated one from the Alexandria database", "space_group": "P-1", "cell": {"a": 4.164, "b": 6.495, "c": 7.974, "alpha": 73.97, "beta": 76.28, "gamma": 89.02}, "sites": [["Mg", "1a", 0, 0, 0], ["Ga", "2i", 0.0931, 0.4525, 0.8075], ["Ga", "2i", 0.1852, 0.906, 0.6306], ["Ga", "2i", 0.3614, 0.8131, 0.2804], ["Ga", "2i", 0.4506, 0.2815, 0.0964], ["Al", "2i", 0.2735, 0.366, 0.4571]]}}, "values": {"formation_energy_eV_per_atom": 0.064, "energy_above_hull_meV_per_atom": 108, "cohesive_energy_eV_per_atom": 2.81, "band_gap_eV": 0.0, "states_at_fermi_level_per_eV_per_atom": 0.35, "unenhanced_sommerfeld_coefficient_mJ_per_K2_per_mol_of_atoms": 0.84, "density_g_per_cm3": 5.47, "volume_Å3_per_atom": 17.55, "magnetic_order": "none", "dimensions_of_bonding": 3, "is_polar": false, "nearest_neighbours_Å": {"Ga–Ga": 2.76, "Ga–Al": 2.78, "Mg–Ga": 2.87}, "neighbours": {"Mg": "12 Ga at 2.87 to 3.05 Å [cuboctahedron]", "Ga1": "3 Al (1 at 2.78, 1 at 2.79 and 1 at 2.88 Å), 7 Ga at 2.82 to 3.13 Å and 1 Mg at 2.87 Å", "Ga2": "8 Ga at 2.76 to 3.13 Å, 3 Al (1 at 2.85, 1 at 2.87 and 1 at 3.23 Å) and 1 Mg at 3.03 Å [cuboctahedron]", "Ga3": "6 Ga at 2.76 to 3.19 Å, 3 Al (1 at 2.81, 1 at 2.82 and 1 at 2.96 Å) and 2 Mg at 2.96 and 2.98 Å", "Ga4": "8 Ga at 2.79 to 3.19 Å, 1 Al at 2.82 Å and 2 Mg at 3.04 and 3.05 Å", "Al": "10 Ga at 2.78 to 3.23 Å and 2 Al at 2.85 and 2.86 Å [cuboctahedron]"}, "shortest_distances_of_other_pairs_Å": {"Mg–Mg": 3.84}, "lowest_mixture_of_other_formulas": [{"formula": "Ga", "share_of_atoms": 0.5}, {"formula": "Mg2Ga5", "space_group": "I4/mmm", "share_of_atoms": 0.318, "formation_energy_eV_per_atom": -0.137, "structure_is_from": "the Materials Project"}, {"formula": "Al", "share_of_atoms": 0.182}], "energy_above_that_mixture_meV_per_atom": 108}, "notes_on_the_results": {"notes": ["DFT reaches this structure both by itself and after a learned potential has taken the relaxation's first steps. No distortion of lower symmetry was looked for, except any that an order of spins or orbitals brings, so the crystal may be unstable against one.", "No other structure of this formula was found to lie lower.", "No moments survive from a start with parallel spins."]}, "run_times": {"relaxation_and_ground_state": ["The learned potential PET-MAD, first guess at the structure, which DFT may not use (11 atoms): 12 s on 4 vCPUs (AMD EPYC).", "r²SCAN single point, 2 runs (11 atoms, 54 k-points, spin-polarised): 20 to 21 s each on 4 vCPUs (AMD EPYC).", "r²SCAN single point, 3 runs (11 atoms): from 6 s (192 k-points, light settings) to 14 s (528 k-points) on 16 vCPUs (AMD EPYC), summing to 31 s.", "r²SCAN relaxation, 4 runs (11 atoms): from 14 s (84 k-points, 10 steps) to 51 s (528 k-points, 11 steps) on 16 vCPUs (AMD EPYC), summing to 2.2 min.", "r²SCAN single point with band energies (11 atoms, 250 k-points, bands at 658 k-points): 22 s on 16 vCPUs (AMD EPYC).", "Together these used 53 vCPU-minutes."]}}